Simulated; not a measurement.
{"formula": "Y2Bi2O7", "space_group": "P2_1", "property": "orbital make-up of the electronic states", "method": {"name": "r²SCAN, with Löwdin's projections of the states", "program": "our DFT code", "known_error": "In our tests on 61 crystals, our DFT code and VASP agreed within 0.05 eV on a centre and 1 point on a share nine times in ten, but another choice of orbitals often changes a share by 10 to 60% of itself, and typically moves a centre by 0.1 eV, or by 0.3 for an early metal's d and 0.7 for a metal's p."}, "notes": ["Our DFT code projects the states on free atoms' orbitals, made orthogonal by Löwdin's method, and our own script averages over energy, so counts and shares are approximate.", "A shell's centre is the mean energy of the middle 80% of its filled states, over all its element's atoms, and its marks are the means around their 10% and 90% points. Its count includes its share of the bonds, so a formally empty shell has one too.", "What a shell has below the lowest energy that is counted, as in the 2s bands of N, O and F, is left out, so its count can be short.", "Energies are from the valence-band top, and states are counted down to −12 eV, or −17 for Bi 6s. A shell may have gaps between its marks, so its centre is a mean and needn't be a level. Weight in a distant band can pull a mark far out, and the centre too.", "The shares of the highest filled and the lowest empty state are means over any states that are degenerate with them. Those within 0.3 eV can differ, since a flatter band nearby can outweigh that state.", "The rest of the states lies in shells that aren't named, such as most elements' outer s, or in no orbital, as between the atoms. Most metals' empty p shells aren't projected on, so their neighbours' counts and shares take in part of that weight.", "The d shell of Y is wide enough to take in part of the neighbours' states, so its weight in the filled states can be too high.", "These states are calculated without spin–orbit coupling, which would split Bi 6p.", "The remaining notes are on the crystal's structure and ground state.", "The gap in r²SCAN is typically 20 to 30% too narrow, by our tests."], "values": {"filled_shells": {"Y 4d": {"electrons_per_atom": 1.1, "centre_eV": -2.71, "lower_mark_eV": -5.0, "upper_mark_eV": -1.3}, "Bi 6s": {"electrons_per_atom": 1.4, "centre_eV": -8.62, "lower_mark_eV": -9.9, "upper_mark_eV": -1.8}, "Bi 6p": {"electrons_per_atom": 1.2, "centre_eV": -3.99, "lower_mark_eV": -5.0, "upper_mark_eV": -2.2}, "O 2p": {"electrons_per_atom": 5.0, "centre_eV": -2.29, "lower_mark_eV": -4.7, "upper_mark_eV": -0.9}}, "shares_within_0.3_eV_of_the_valence_band_top_percent": {"O 2p": 77, "Bi 6s": 15, "Y 4d": 3, "Bi 6p": 2, "the rest": 3}, "shares_within_0.3_eV_of_the_conduction_band_bottom_percent": {"O 2p": 56, "Bi 6s": 28, "Y 4d": 5, "Bi 6p": 3, "the rest": 8}, "shares_of_the_highest_filled_state_percent": {"O 2p": 76, "Bi 6s": 17, "Bi 6p": 3, "Y 4d": 2, "the rest": 3}, "shares_of_the_lowest_empty_state_percent": {"O 2p": 56, "Bi 6s": 27, "Y 4d": 4, "Bi 6p": 3, "the rest": 9}}, "structure": {"cell": {"a": 8.407, "b": 5.556, "c": 13.847, "beta": 98.23}, "sites": [["Y", "2a", 0.1226, 0, 0.0432], ["Y", "2a", 0.2721, 0.4428, 0.8702], ["Y", "2a", 0.3116, 0.8717, 0.6494], ["Y", "2a", 0.3209, 0.4459, 0.4519], ["Bi", "2a", 0.0061, 0.931, 0.7918], ["Bi", "2a", 0.0081, 0.4243, 0.5993], ["Bi", "2a", 0.3529, 0.9379, 0.2923], ["Bi", "2a", 0.4294, 0.4512, 0.154], ["O", "2a", 0.0499, 0.2257, 0.9053], ["O", "2a", 0.1023, 0.7177, 0.9246], ["O", "2a", 0.1195, 0.7049, 0.522], ["O", "2a", 0.141, 0.6971, 0.33], ["O", "2a", 0.1439, 0.5886, 0.7219], ["O", "2a", 0.1635, 0.1692, 0.3759], ["O", "2a", 0.2127, 0.2267, 0.5837], ["O", "2a", 0.2118, 0.2551, 0.1756], ["O", "2a", 0.3096, 0.7795, 0.1411], ["O", "2a", 0.3329, 0.0815, 0.8129], ["O", "2a", 0.3792, 0.3149, 0.0172], ["O", "2a", 0.4404, 0.5465, 0.3123], ["O", "2a", 0.4527, 0.6426, 0.7853], ["O", "2a", 0.4648, 0.7017, 0.5518]], "relaxed_in": "r²SCAN", "starting_structure": "a calculated one from the Alexandria database"}, "ground_state": {"method": "r²SCAN", "program": "our DFT code", "energy_above_hull_meV_per_atom": 76, "magnetic_order": "none"}, "run_times": {"this_property": ["Our DFT code, r²SCAN single point with density of states (44 atoms, 45 k-points, 280-point k-mesh for the density of states): 4.6 min on 16 vCPUs (AMD EPYC)."]}}